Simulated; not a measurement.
{"formula": "BaAl2Si3O4N4", "space_group": "Cmc2_1", "property": "effective masses", "method": {"name": "r²SCAN without spin–orbit coupling or phonons, as the bare bands' conductivity masses, averaged over each edge's carriers at 300 K", "program": "The DFT code and BoltzTraP2 26.3.1", "known_error": "In our tests against HSE06 with spin–orbit coupling, r²SCAN's mean masses were 8% off for the electrons of 12 semiconductors and 13% off for the holes of nine, which were mostly too light."}, "notes": ["A carrier's mass is the harmonic mean over directions.", "The distance to the next band is the least at one k-point, among the states within 0.1 eV of the edge.", "Values are capped at 50 mₑ. A heavier mass is only rough, and the interpolation's noise can make it far too light.", "Coordinates of k are in the reciprocal axes of the conventional cell.", "The remaining notes are on the crystal's structure and ground state.", "The gap in r²SCAN is typically 20 to 30% too narrow, by our tests."], "caution": "Some of these results are doubtful; see the notes after them.", "structure": {"cell": {"a": 5.729, "b": 13.524, "c": 9.508}, "sites": [["Ba", "4a", 0, 0.0165, 0], ["Al", "4a", 0, 0.2873, 0.0377], ["Al", "4a", 0, 0.4736, 0.2541], ["Si", "4a", 0, 0.298, 0.4853], ["Si", "8b", 0.2445, 0.3265, 0.7606], ["O", "4a", 0, 0.4068, 0.4104], ["O", "4a", 0, 0.4068, 0.1016], ["O", "8b", 0.2494, 0.0502, 0.2592], ["N", "4a", 0, 0.2081, 0.35], ["N", "4a", 0, 0.2874, 0.8446], ["N", "8b", 0.246, 0.2893, 0.5881]], "relaxed_in": "r²SCAN", "starting_structure": "a calculated one from the Open Quantum Materials Database"}, "values": {"electron_mass_mₑ": 0.61, "electron_masses_by_direction_mₑ": {"along b": 0.56, "along c": 0.61, "along a": 0.66}, "electron_density_of_states_mass_mₑ": 0.59, "effective_density_of_conduction_states_at_300_K_per_cm3": 1.1e+19, "conduction_bottom_at": "Γ", "distance_to_the_next_conduction_band_eV": 1.19, "hole_mass_mₑ": 3.0, "hole_masses_by_direction_mₑ": {"along a": 1.2, "along c": 6.0, "along b": "over 50"}, "hole_density_of_states_mass_mₑ": 5.7, "effective_density_of_valence_states_at_300_K_per_cm3": 3.5e+20, "valence_top_at": "zone-boundary point k = (0, 1, 0)", "distance_to_the_next_valence_band_eV": 0.0}, "ground_state": {"method": "r²SCAN", "program": "dft", "energy_above_hull_meV_per_atom": 0, "magnetic_order": "none"}, "notes_on_the_results": {"notes": ["Holes, whose edge lies at the zone-boundary point k = (0, 1, 0): 1.20 mₑ along a, 6.02 along c and 110 along b, with a harmonic mean of 2.98. Their density-of-states mass, with all bands and valleys, is 5.74 mₑ. At the edge's own wavevector, the next band lies 0.11 eV lower. Among the states within 0.1 eV of the edge, that vertical distance falls to zero.", "HSE06 puts the valence top at Γ, so the holes' masses may differ from these."]}, "run_times": {"this_property": ["r²SCAN single point with band energies, 5 runs (28 atoms, 32 k-points): from 14 s (bands at 40 k-points) to 57 s (bands at 320 k-points) on 16 vCPUs (AMD EPYC), summing to 3.3 min.", "r²SCAN single point with band energies (28 atoms, 32 k-points, bands at 1 k-point): 22 s on 4 vCPUs (AMD EPYC).", "BoltzTraP2, band interpolation and Boltzmann transport (28 atoms, 5 bands, 374 irreducible k-points): 4 s on 4 vCPUs (AMD EPYC).", "Together these used 55 vCPU-minutes."]}}